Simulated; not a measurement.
{"formula": "MgCdZn2Te4", "space_group": "I-42m", "property": "point defect", "of": {"defect": "Cd on Zn's site"}, "method": {"name": "HSE06 supercell at one k-point, with the atoms held where r²SCAN+rVV10 left them after a search in PBEsol, and corrected for its size", "program": "VASP 6.6.1, with our DFT code for the band gap and the permittivities, and pydefect 0.10.1 for the correction"}, "notes": ["Charges from +2 to −2 were calculated, in a supercell of 48 atoms whose images lie 11.7 Å apart. There, at one mean-value k-point, away from Γ, VASP relaxed 15 defect structures with PBEsol, and then, with r²SCAN+rVV10, the best at each charge that the defect held. A relaxation stops, often at its first step in the second functional, once it is predicted to gain under 4 meV more in the first or 8 meV in the second, and that gain is counted. One that runs out of steps may have up to 50 meV left. The size correction (after Kumagai and Oba) uses a static permittivity of 9.5 to 9.6 by axis.", "An electron that might trap itself beside it wasn't sought. Only the nearest neighbours are listed, so longer bonds may be left out.", "The remaining notes are on the crystal's structure and ground state.", "The gap in r²SCAN+rVV10 is typically 20 to 30% too narrow, by our tests.", "With spin–orbit coupling a gap in r²SCAN+rVV10 is usually too narrow, so it needn't be nearer the real one than the gap without."], "values": {"host_band_gap_eV": 2.24, "stable_charges": [0], "transition_levels": []}, "structure": {"cell": {"a": 6.249, "c": 12.684}, "sites": [["Mg", "2a", 0, 0, 0], ["Cd", "2b", 0, 0, 0.5], ["Zn", "4d", 0, 0.5, 0.25], ["Te", "8i", 0.2469, 0.2469, 0.134]], "relaxed_in": "r²SCAN+rVV10", "starting_structure": "a calculated one from the Alexandria database"}, "ground_state": {"method": "r²SCAN+rVV10", "program": "our DFT code", "energy_above_hull_meV_per_atom": 17, "magnetic_order": "none"}, "notes_on_the_results": {"notes": ["VASP then ran HSE06 on one of the defect's structures and on the perfect cell, with the atoms held. Those are the states that were stable in r²SCAN or might become so, and the hybrid hasn't tested any other charge. The valence-band top is the perfect cell's highest level, moved by r²SCAN's step from its k-point to the true top, and the gap of 2.2 eV is HSE06's by our DFT code. These values leave out spin–orbit coupling, which narrows the ground state's gap by 0.27 eV.", "The defect is neutral at every Fermi level, with no level found in the gap. No positive state was found to be stable in the gap. No negative state was found to be stable in the gap.", "Counting from the valence-band top, the study from r²SCAN+rVV10's energies, in the same gap, has no level in the gap.", "At a charge of 0, it has 4 Te at 2.80 Å, where Zn had 4 Te at 2.65 Å."], "on_the_method": {"known_error": "This sort of defect wasn't checked systematically, but donors' levels deeper than 0.1 eV were 0.3 eV from measured ones on average, and anion vacancies' 0.5 eV."}}, "run_times": {"this_property": ["Our DFT code, r²SCAN single point, 2 runs (8 atoms): 4 s (36 k-points) and 11 s (147 k-points) on 4 vCPUs.", "Our DFT code, r²SCAN single point with band energies, 2 runs (8 atoms, 36 k-points): 6 s (bands at 17 k-points) and 15 s (bands at 39 k-points) on 4 vCPUs (AMD EPYC).", "Our DFT code, HSE06 single point with band energies (8 atoms, 75 k-points, bands at 3 k-points): 95 s on 16 vCPUs (AMD EPYC).", "Our DFT code, r²SCAN single point with band energies (8 atoms, 75 k-points, bands at 4 k-points): 10 s on 4 vCPUs (AMD EPYC).", "Our DFT code, r²SCAN DFPT Γ-point phonons, permittivity and Born charges with their ground state (8 atoms, 75 k-points, 6×6×6 k-mesh for the density and further k-points of its own for the field's response): 44 s on 16 vCPUs (AMD EPYC).", "pydefect, finite-size charge corrections, 13 runs: 2 s each on 4 vCPUs (AMD EPYC), summing to 26 s.", "Its runs, timed or not, include those on the perfect crystal, and the semilocal search for the defect's structures."]}}